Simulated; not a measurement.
{"formula": "Cs3ScBi2", "space_group": "Ibam", "property": "spin–orbit splittings at the band edges", "method": {"name": "r²SCAN with spin–orbit coupling", "program": "dft", "known_error": "In our tests on 11 semiconductors with no atom heavier than tellurium, r²SCAN's split-off energies were typically 5% under the measured ones (in Carrier and Wei, arXiv:cond-mat/0403409), while its gaps are usually too narrow, and its spin splittings have had only one test against measurement (Sakano et al., arXiv:1205.3005)."}, "notes": ["The bands, and so the gap, were made self-consistent with spin–orbit coupling, with no atom moved.", "The crystal has an inversion, which with time reversal keeps every level twofold, so no band's spins are split.", "The remaining notes are on the crystal's structure and ground state.", "The ground state's two gaps alone don't show whether spin–orbit coupling has inverted the bands.", "Without spin–orbit coupling, the gap in r²SCAN+rVV10 of a compound of Pb, Bi or Po can be far wider than the real one, as it is in PbTe and Bi₂Te₃.", "With spin–orbit coupling a gap in r²SCAN+rVV10 is usually too narrow, unless the bands are inverted, so it needn't be nearer the real one than the gap without."], "caution": "Some of these results are doubtful; see the notes after them.", "structure": {"cell": {"a": 9.112, "b": 16.795, "c": 7.61}, "sites": [["Cs", "4a", 0, 0, 0.25], ["Cs", "8j", 0.2248, 0.321, 0], ["Sc", "4b", 0.5, 0, 0.25], ["Bi", "8j", 0.1791, 0.5932, 0]], "relaxed_in": "r²SCAN+rVV10", "starting_structure": "a guess, made by putting other elements into another crystal's structure, and relaxing or resizing it with learned potentials"}, "values": {"r²SCAN_gap_without_the_coupling_eV": 0.8, "r²SCAN_gap_with_the_coupling_eV": 0.62, "valence_top_at": "Γ", "conduction_bottom_at": "Γ", "valence_spin_splitting_meV": 0, "valence_spin_splitting_coefficient_α_eV_Å": 0, "conduction_spin_splitting_meV": 0, "conduction_spin_splitting_coefficient_α_eV_Å": 0}, "ground_state": {"method": "r²SCAN+rVV10", "program": "dft", "energy_above_hull_meV_per_atom": 0, "magnetic_order": "none"}, "notes_on_the_results": {"notes": ["In so narrow a gap the coupling may have inverted the bands, which this calculation doesn't check.", "Without the coupling, neither edge is a threefold level that lies clear of the other bands, so no split-off energy is given."]}, "run_times": {"this_property": ["r²SCAN single point, 2 runs (12 atoms): 14 s (16 k-points) and 30 s (75 k-points) on 4 vCPUs (Intel Xeon).", "r²SCAN single point with band energies (12 atoms, 48 k-points, bands at 62 k-points): 13 s on 16 vCPUs (Intel Xeon).", "r²SCAN single point with band energies (12 atoms, 48 k-points, bands at 4 k-points): 26 s on 4 vCPUs (Intel Xeon).", "r²SCAN+SOC single point with band energies (12 atoms, 32 k-points, with a search for the band edges over many further k-points): 17 s on 16 vCPUs (AMD EPYC).", "Together these used 13 vCPU-minutes."]}}